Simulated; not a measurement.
{"formula": "K2Hg3Sn2S8", "space_group": "Aea2", "property": "spin–orbit splittings at the band edges", "method": {"name": "r²SCAN with spin–orbit coupling", "program": "dft", "known_error": "In our tests on 11 semiconductors with no atom heavier than tellurium, r²SCAN's split-off energies were typically 5% under the measured ones (in Carrier and Wei, arXiv:cond-mat/0403409), while its gaps are usually too narrow, and its spin splittings have had only one test against measurement (Sakano et al., arXiv:1205.3005)."}, "notes": ["The bands, and so the gap, were made self-consistent with spin–orbit coupling, with no atom moved.", "Coordinates of k are in the reciprocal axes of the conventional cell.", "The remaining notes are on the crystal's structure and ground state.", "The gap in r²SCAN+rVV10 is typically 20 to 30% too narrow, by our tests."], "values": {"r²SCAN_gap_without_the_coupling_eV": 1.59, "r²SCAN_gap_with_the_coupling_eV": 1.58, "valence_top_at": "zone-boundary point k = (0, 1, 0)", "conduction_bottom_at": "Γ", "valence_spin_splitting_meV": 0, "valence_spin_splitting_coefficient_α_eV_Å": 0.14, "conduction_spin_splitting_meV": 0, "conduction_spin_splitting_coefficient_α_eV_Å": "under 0.05"}, "measured": ["Measured: band gap 2.4 eV (α, orthorhombic).", "Measured: band gap 2.39 eV (α, orthorhombic)."], "structure": {"cell": {"a": 19.596, "b": 9.959, "c": 8.32}, "sites": [["K", "8b", 0.1203, 0.213, 0], ["Hg", "4a", 0, 0, 0.3497], ["Hg", "8b", 0.2448, 0.4648, 0.1837], ["Sn", "8b", 0.1315, 0.2188, 0.5017], ["S", "8b", 0.0275, 0.2308, 0.3432], ["S", "8b", 0.124, 0.0163, 0.6608], ["S", "8b", 0.1331, 0.4212, 0.6614], ["S", "8b", 0.2308, 0.2158, 0.343]], "relaxed_in": "r²SCAN+rVV10", "starting_structure": "a measured one from the Crystallography Open Database"}, "ground_state": {"method": "r²SCAN+rVV10", "program": "dft", "energy_above_hull_meV_per_atom": 1, "magnetic_order": "none"}, "notes_on_the_results": {"notes": ["Without the coupling, neither edge is a threefold level that lies clear of the other bands, so no split-off energy is given.", "Spins at the valence edge: the band's two branches lie within 1 meV of each other. Near the zone-boundary point k = (0, 1, 0) they part by 2αk, with a linear coefficient α of 0.14 eV Å along [0 1 0], under 0.05 along [1 0 0], and next to nothing at right angles to both. The spins mix Rashba's pattern with Dresselhaus's. Their component along any one axis makes up at most 89% of their squared length, with each direction of k weighted by its splitting squared. Rashba's pattern makes up 19% of the spins' squared length, with the same weights.", "Spins at the conduction edge: the band's two branches lie within 1 meV of each other. Near Γ they have no splitting that is linear in k, or one with a coefficient under 0.05 eV Å. The fit gives about 0.023, which is too small to be resolved here."]}, "run_times": {"this_property": ["r²SCAN single point (30 atoms, 16 k-points): 30 s on 4 vCPUs (AMD EPYC).", "r²SCAN single point (30 atoms, 50 k-points): 20 s on 16 vCPUs (AMD EPYC).", "r²SCAN single point with band energies, 2 runs (30 atoms, 16 k-points): 35 s (bands at 8 k-points) and 71 s (bands at 35 k-points) on 16 vCPUs.", "r²SCAN+SOC single point with band energies (30 atoms, 16 k-points, with a search for the band edges over many further k-points): 4.5 min on 16 vCPUs (Intel Xeon).", "Together these used 1.8 vCPU-hours."]}}